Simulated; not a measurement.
{"material": "amorphous Nb₀.₈Ta₀.₂O₂.₅ on 4H-SiC", "family": "amorphous insulators on GaN and silicon carbide", "design": {"channel": "4H-SiC", "host": "Nb", "guest": "Ta", "share": 0.2, "nitrogen": 0}, "what": "one cell of amorphous Nb₀.₈Ta₀.₂O₂.₅", "formula": "Nb24Ta6O75", "method": "Quenched from the melt with the learned potential PET-MAD, which also gave the vibrations, and relaxed with its cell in r²SCAN (our DFT code). The gap with vibrations is from one snapshot, so its difference from the gap at rest is noisy. A gap is at Γ. It passes over one filled level for every 20 anions, and up to as many empty ones that are spread over fewer than ten atoms. The number of empty levels that are passed over is 0 in r²SCAN, 0 in HSE06, and in dielectric-dependent PBE0 0 at rest and 1 in the snapshot. So those four gaps may not all end on the same level. With no empty level passed over in each, and the same filled ones, the gaps would be 3.62, 4.64, 5.38 and 4.98 eV. Our DFT code is version 0.2.0, and VASP is version 6.6.1, in our patched build r10. PET-MAD gives forces in two ways, as the gradient of its energy and by a quicker direct prediction, which needn't agree with it. This cell was quenched with the gradient, and the glasses in the method's own check against measurements with the direct forces. The optical permittivity is from r²SCAN in VASP.", "check_against_measurements": {"summary": "Barriers for holes were compared with 18 photoemission values from three groups, mostly of simple oxides on GaN. A change of insulator within one group's values was 0.63 eV off, against 1.03 eV for predicting no change, but among the metal oxides alone it was hardly better than predicting no change. Barriers for electrons failed the same check (1.6 eV off, no better than no change), and oxynitrides, the interface's own dipole and the other properties are unchecked.", "properties": {"barrier for holes": {"bar": "missed, with an error in a change of 0.63 eV, where 0.5 was allowed and predicting no change gives 1.03", "least_change_taken_as_resolved": "0.65 eV"}}, "failed": {"barrier for electrons": "an error in a change of 1.63 eV, against a bar of 0.50 and 1.60 for predicting no change"}}, "known_limit": "Against 12 measured cases on GaN and SiC, ten of this method's conduction edges were within about 0.8 eV, as often high as low. MgO's was about 3 eV too low, and that of an oxide of Al and Ti 1.5 eV too high. So a change in the barrier for electrons between insulators was no better than predicting none.", "caveats": ["By our own rule, a cell is partly crystallised if its cations' strongest Bragg peak is over half a perfect crystal's. Glassy ones have 0.15 to 0.4 of it, and some lie between.", "The hybrid's gaps of these glasses can miss those of real films by about 2 eV either way. Silica's is 9.9 eV against a measured 8.9 (Afanas'ev and Stesmans, 2000), and MgO's barriers on GaN are 2.3 eV for holes and 0.1 for electrons, against a measured 1.2 and 2.8 (Supardan and colleagues, 2019)."], "quench_ps": 13.8, "partly_crystallised": false, "density_g_cm3": 4.287, "optical_permittivity_zz": 4.049, "gap_ev": {"r2scan": 3.621, "hse06": 4.641, "dielectric_dependent_pbe0": 5.376, "dielectric_dependent_pbe0_with_vibrations": 5.166}, "cations": {"Nb": {"anions_around": 5.25, "median_bond_angstrom": 1.928}, "Ta": {"anions_around": 5.333, "median_bond_angstrom": 1.951}}, "largest_force_left_ev_angstrom": 0.015, "structure_from_learned_potential": {"lattice_angstrom": [[12.177, 0.0, 0.0], [0.0, 12.177, 0.0], [0.0, 0.0, 12.177]], "sites_fractional": [["Nb", 0.6512, 0.8756, 0.9082], ["O", 0.2917, 0.5951, 0.5156], ["O", 0.4118, 0.0008, 0.5299], ["Nb", 0.9652, 0.0778, 0.8595], ["O", 0.6396, 0.7923, 0.0563], ["O", 0.4154, 0.1647, 0.7023], ["O", 0.2927, 0.8186, 0.5592], ["O", 0.8205, 0.3671, 0.2565], ["O", 0.0044, 0.7622, 0.3913], ["O", 0.6037, 0.3572, 0.7271], ["O", 0.357, 0.419, 0.1492], ["O", 0.8053, 0.8828, 0.3353], ["O", 0.3686, 0.9028, 0.0865], ["O", 0.1666, 0.7993, 0.1911], ["Ta", 0.3249, 0.5786, 0.3588], ["Nb", 0.6196, 0.6783, 0.1498], ["O", 0.3131, 0.0665, 0.9436], ["O", 0.7515, 0.7152, 0.5092], ["Nb", 0.6918, 0.8289, 0.4247], ["Nb", 0.264, 0.316, 0.2588], ["O", 0.2034, 0.116, 0.6087], ["Nb", 0.1829, 0.6665, 0.8548], ["Nb", 0.9312, 0.7711, 0.8372], ["O", 0.837, 0.3586, 0.4851], ["O", 0.8875, 0.8012, 0.6785], ["O", 0.6364, 0.2526, 0.3677], ["O", 0.9088, 0.4309, 0.0835], ["Ta", 0.9785, 0.4265, 0.52], ["O", 0.1418, 0.3794, 0.1783], ["O", 0.321, 0.9481, 0.3318], ["O", 0.1824, 0.0309, 0.1355], ["O", 0.3334, 0.9491, 0.7642], ["Nb", 0.2624, 0.9176, 0.1941], ["Nb", 0.7037, 0.1693, 0.0054], ["O", 0.8671, 0.1363, 0.3577], ["O", 0.0281, 0.5736, 0.1834], ["O", 0.6623, 0.01, 0.9632], ["O", 0.1227, 0.3755, 0.531], ["O", 0.4171, 0.293, 0.3205], ["Ta", 0.3329, 0.0505, 0.6486], ["Nb", 0.0986, 0.2488, 0.6322], ["O", 0.7034, 0.1463, 0.1437], ["Nb", 0.2597, 0.3897, 0.8504], ["Nb", 0.774, 0.2295, 0.4312], ["Ta", 0.5232, 0.2407, 0.7917], ["O", 0.7116, 0.5673, 0.6564], ["O", 0.1619, 0.5162, 0.8243], ["Nb", 0.8427, 0.6612, 0.6349], ["O", 0.3402, 0.5036, 0.9388], ["O", 0.2625, 0.6045, 0.2175], ["Ta", 0.4045, 0.8609, 0.443], ["Nb", 0.5909, 0.48, 0.6312], ["Nb", 0.9567, 0.8579, 0.3003], ["Nb", 0.7191, 0.0297, 0.6656], ["O", 0.294, 0.2134, 0.1342], ["O", 0.5847, 0.4247, 0.4905], ["O", 0.0421, 0.993, 0.3177], ["O", 0.9961, 0.4445, 0.3632], ["O", 0.8449, 0.1387, 0.9372], ["O", 0.1817, 0.2037, 0.3284], ["O", 0.0164, 0.7046, 0.9624], ["O", 0.4038, 0.338, 0.8237], ["O", 0.9512, 0.572, 0.5697], ["O", 0.3084, 0.6845, 0.7626], ["O", 0.6495, 0.7199, 0.2903], ["O", 0.9843, 0.9252, 0.8581], ["O", 0.2018, 0.2933, 0.95], ["O", 0.3624, 0.7361, 0.3581], ["Ta", 0.0323, 0.1461, 0.3453], ["O", 0.0307, 0.1836, 0.4933], ["O", 0.9572, 0.7943, 0.1594], ["O", 0.4684, 0.5586, 0.6593], ["O", 0.9671, 0.3337, 0.6511], ["O", 0.486, 0.755, 0.551], ["O", 0.0388, 0.1574, 0.7528], ["O", 0.7255, 0.5745, 0.1084], ["O", 0.6081, 0.4127, 0.2075], ["O", 0.4752, 0.6281, 0.1119], ["O", 0.0678, 0.1149, 0.972], ["O", 0.8723, 0.631, 0.786], ["O", 0.24, 0.8159, 0.9229], ["O", 0.6587, 0.9078, 0.7568], ["O", 0.708, 0.9332, 0.5369], ["Nb", 0.3404, 0.5505, 0.0863], ["Nb", 0.757, 0.4192, 0.1286], ["O", 0.4916, 0.846, 0.8995], ["O", 0.6232, 0.1285, 0.7362], ["O", 0.2079, 0.3189, 0.7206], ["O", 0.5488, 0.8832, 0.3882], ["Nb", 0.3605, 0.69, 0.6141], ["O", 0.7396, 0.1502, 0.5543], ["Nb", 0.9914, 0.4007, 0.2133], ["Nb", 0.0736, 0.691, 0.1112], ["O", 0.7207, 0.3294, 0.0109], ["Nb", 0.2145, 0.148, 0.0239], ["O", 0.5581, 0.2048, 0.9347], ["O", 0.4643, 0.5232, 0.3443], ["O", 0.2559, 0.4362, 0.3583], ["O", 0.995, 0.2417, 0.2284], ["Nb", 0.3532, 0.9091, 0.9192], ["O", 0.8486, 0.0439, 0.732], ["O", 0.7957, 0.8091, 0.9037], ["O", 0.0819, 0.7312, 0.7675], ["Nb", 0.5409, 0.3752, 0.3372], ["O", 0.2013, 0.6336, 0.0224]]}, "structure_after_r2scan": {"lattice_angstrom": [[12.335, -0.067, -0.258], [-0.067, 11.746, 0.192], [-0.258, 0.192, 12.08]], "sites_fractional": [["Nb", 0.6647, 0.8776, 0.9075], ["O", 0.2737, 0.6246, 0.4932], ["O", 0.4522, 0.0152, 0.5464], ["Nb", 0.9603, 0.0737, 0.8565], ["O", 0.6369, 0.7991, 0.0592], ["O", 0.4165, 0.1174, 0.7434], ["O", 0.3124, 0.861, 0.5693], ["O", 0.8146, 0.3719, 0.2556], ["O", 0.0171, 0.7578, 0.4209], ["O", 0.5701, 0.3623, 0.7238], ["O", 0.3383, 0.4499, 0.1358], ["O", 0.824, 0.8818, 0.3442], ["O", 0.3514, 0.8806, 0.1064], ["O", 0.1285, 0.8154, 0.2214], ["Ta", 0.3089, 0.6068, 0.3385], ["Nb", 0.6176, 0.6739, 0.1485], ["O", 0.3018, 0.0473, 0.9607], ["O", 0.7579, 0.7028, 0.5026], ["Nb", 0.7051, 0.8276, 0.4175], ["Nb", 0.2573, 0.3241, 0.2447], ["O", 0.2243, 0.097, 0.6086], ["Nb", 0.1942, 0.6367, 0.8448], ["Nb", 0.9237, 0.7464, 0.8574], ["O", 0.8247, 0.3719, 0.4888], ["O", 0.8856, 0.788, 0.6814], ["O", 0.6293, 0.2831, 0.3406], ["O", 0.9012, 0.4408, 0.0815], ["Ta", 0.9807, 0.4101, 0.525], ["O", 0.133, 0.3748, 0.1607], ["O", 0.3421, 0.9918, 0.3325], ["O", 0.1929, 0.0256, 0.1579], ["O", 0.3092, 0.9203, 0.7846], ["Nb", 0.2688, 0.8993, 0.2259], ["Nb", 0.7294, 0.1703, 0.003], ["O", 0.8741, 0.1583, 0.364], ["O", 0.0403, 0.557, 0.2161], ["O", 0.7277, 0.0025, 0.9616], ["O", 0.1294, 0.3697, 0.5458], ["O", 0.412, 0.3281, 0.3144], ["Ta", 0.3376, 0.0095, 0.6532], ["Nb", 0.1128, 0.2259, 0.6308], ["O", 0.7453, 0.1403, 0.1419], ["Nb", 0.2634, 0.3704, 0.8487], ["Nb", 0.7661, 0.2498, 0.4131], ["Ta", 0.5185, 0.2216, 0.801], ["O", 0.704, 0.569, 0.67], ["O", 0.1581, 0.4925, 0.7948], ["Nb", 0.8457, 0.6486, 0.6372], ["O", 0.3247, 0.5209, 0.9161], ["O", 0.2508, 0.6523, 0.1894], ["Ta", 0.4318, 0.9, 0.4375], ["Nb", 0.5805, 0.4899, 0.6322], ["Nb", 0.9744, 0.8435, 0.3106], ["Nb", 0.7142, 0.0393, 0.6544], ["O", 0.2969, 0.2217, 0.1353], ["O", 0.5768, 0.4449, 0.4855], ["O", 0.0404, 0.9982, 0.3214], ["O", 0.0014, 0.3747, 0.3686], ["O", 0.8629, 0.1733, 0.9248], ["O", 0.1772, 0.2171, 0.3261], ["O", 0.9786, 0.7037, 0.9976], ["O", 0.4088, 0.3205, 0.8568], ["O", 0.9544, 0.5592, 0.5714], ["O", 0.2902, 0.6874, 0.7309], ["O", 0.6511, 0.7214, 0.2888], ["O", 0.9529, 0.9161, 0.8694], ["O", 0.1941, 0.2833, 0.9496], ["O", 0.3365, 0.7838, 0.3429], ["Ta", 0.0302, 0.1514, 0.3435], ["O", 0.052, 0.1591, 0.4991], ["O", 0.9412, 0.7519, 0.1895], ["O", 0.4596, 0.5761, 0.652], ["O", 0.9697, 0.3039, 0.6431], ["O", 0.4827, 0.7601, 0.5225], ["O", 0.0558, 0.1322, 0.7533], ["O", 0.7326, 0.5937, 0.0865], ["O", 0.6099, 0.4772, 0.2088], ["O", 0.4688, 0.6446, 0.0985], ["O", 0.0668, 0.0926, 0.9766], ["O", 0.8839, 0.6051, 0.7906], ["O", 0.3048, 0.7437, 0.9396], ["O", 0.6503, 0.9223, 0.7547], ["O", 0.711, 0.9261, 0.5372], ["Nb", 0.3288, 0.582, 0.0623], ["Nb", 0.7528, 0.4358, 0.1233], ["O", 0.5018, 0.886, 0.913], ["O", 0.6294, 0.1499, 0.7195], ["O", 0.2319, 0.2903, 0.7209], ["O", 0.5638, 0.9037, 0.3715], ["Nb", 0.3582, 0.7001, 0.5963], ["O", 0.7223, 0.1546, 0.5257], ["Nb", 0.986, 0.3862, 0.2082], ["Nb", 0.0723, 0.68, 0.1334], ["O", 0.7037, 0.3381, 0.0158], ["Nb", 0.2074, 0.1311, 0.0363], ["O", 0.5769, 0.171, 0.9364], ["O", 0.4487, 0.5607, 0.3362], ["O", 0.2427, 0.4656, 0.3356], ["O", 0.9902, 0.2262, 0.2001], ["Nb", 0.3583, 0.8909, 0.9347], ["O", 0.8442, 0.0579, 0.7235], ["O", 0.7724, 0.7708, 0.89], ["O", 0.0788, 0.727, 0.8091], ["Nb", 0.5361, 0.411, 0.3312], ["O", 0.1623, 0.6133, 0.0091]]}, "run_times": ["r²SCAN and HSE06 on the channel's crystal in our DFT code (8 atoms): 8 s on 16 vCPUs (Intel Xeon).", "melt and quench of the insulator on the channel with PET-MAD, 10 runs (271 atoms): 1,265 to 3,935 s each on 16 vCPUs (AMD EPYC).", "r²SCAN relaxation of the stack in our DFT code, 10 runs (367 atoms): 213 to 912 s each on 16 vCPUs (AMD EPYC, Intel Xeon).", "melt, quench and vibrations of the glass with PET-MAD, on its energy's gradient, 6 runs (105 atoms): 2,993 to 3,252 s each on 4 vCPUs (AMD EPYC).", "r²SCAN relaxation of the glass in our DFT code, 6 runs (105 atoms): 166 to 667 s each on 16 vCPUs (AMD EPYC, Intel Xeon).", "levels of the glass in our DFT code, once with HSE06 and twice with dielectric-dependent PBE0, 6 runs (105 atoms): 359 to 580 s each on 16 vCPUs (AMD EPYC, Intel Xeon)."]}